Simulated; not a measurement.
{"formula": "LaZrSb3", "space_group": "Pbcm", "property": "plasma frequency and Fermi velocity", "method": {"name": "r²SCAN+rVV10", "program": "The DFT code and BoltzTraP2 26.3.1", "known_error": "In our tests on 28 metals, its plasma frequencies missed the measured ones by 13% in the median and were mostly too high, most of all in the magnets Fe and FeSn, at 1.7 and 2.6 times the measured."}, "notes": ["BoltzTraP2 interpolated the bands from 3150 irreducible k-points. The sums over the Fermi surface are at 300 K, without spin–orbit coupling. The plasma frequency is Drude's, unscreened. All electrons are taken to have one mean free path λ, which isn't calculated. Correlations that make electrons heavier are left out."], "structure": {"cell": {"a": 13.775, "b": 6.364, "c": 6.437}, "sites": [["La", "4d", 0.1817, 0.0107, 0.25], ["Zr", "4c", 0.5866, 0.25, 0], ["Sb", "4c", 0.9975, 0.25, 0], ["Sb", "4d", 0.2689, 0.5089, 0.25], ["Sb", "4d", 0.4196, 0.1241, 0.25]], "relaxed_in": "r²SCAN+rVV10", "starting_structure": "a calculated one from the Alexandria database"}, "values": {"plasma_frequency_eV": 3.2, "rms_fermi_velocity_1e5_m_per_s": 5.18, "resistivity_times_mean_free_path_1e-16_ohm_m2": 29.6, "lowest_plasma_frequency_eV": 1.13, "highest_plasma_frequency_eV": 3.89, "resistivity_times_mean_free_path_along_best_axis_1e-16_ohm_m2": 21.2, "resistivity_times_mean_free_path_along_worst_axis_1e-16_ohm_m2": 131}, "ground_state": {"method": "r²SCAN+rVV10", "program": "dft", "energy_above_hull_meV_per_atom": 76, "magnetic_order": "none"}, "notes_on_the_results": {"notes": ["The plasma frequency is 3.89 eV along c, 3.79 along b and 1.13 along a, with a root mean square of 3.20. On their own k-mesh, these sums have 0.41 states per eV and atom at the Fermi level.", "The resistivity times λ is 21.2 × 10⁻¹⁶ Ω m² along c, 21.4 along b and 131 along a, with a harmonic mean of 29.6."]}, "run_times": {"this_property": ["r²SCAN+rVV10 single point with band energies, 14 runs (20 atoms, 72 k-points): from 36 s (bands at 36 k-points) to 4.8 min (bands at 1,050 k-points) on 16 vCPUs, summing to 35 min.", "BoltzTraP2, band interpolation and Boltzmann transport, 6 runs (20 atoms): from 2 s (7 bands, 36 irreducible k-points) to 67 s (10 bands, 3,150 irreducible k-points) on 4 vCPUs (AMD EPYC), summing to 95 s.", "Together these used 9.5 vCPU-hours."]}}